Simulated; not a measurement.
{"formula": "CaCoRuC2", "space_group": "I-4m2", "property": "optical response and colour of a metal", "method": {"name": "r²SCAN", "program": "dft", "known_error": "In our tests on 21 metals, its reflectance near 633 nm missed the measured one by 4 percentage points in the median, but by 19 to 28 in copper, TiN and AuAl₂, and in an earlier test by 38 in VN."}, "notes": ["The spectrum is that of independent particles, without local fields or spin–orbit coupling. The free electrons' damping isn't calculated, but taken as 0.1 eV. The transitions between bands are smeared by 0.1 eV, and their lifetimes, which would smooth peaks and dips, are left out.", "A reflectance is a flat surface's at normal incidence, and the colour is that of its mirror reflection in daylight. They and ε are means over polarisations. The film is free-standing and has that mean ε, and the sunlight is AM1.5G. The sphere is far smaller than the wavelength, and a value for a range is a mean over photon energy. The dip is the lowest clear local minimum from 390 to 750 nm, and its place is only rough.", "The lowest plasmon is taken as the first energy at which ε₁ rises through zero with an ε₂ under 2, or under 5 if that zero is sharp. The strongest peak of energy loss can lie far higher. Over 8 eV ε₁ often grazes zero, so the plasmon can be many eV wide, and another zero could have counted. Its energy hasn't been tested against measurement.", "The remaining notes are on the crystal's structure and ground state.", "r²SCAN puts the magnetic metals Cr, Fe and Co too low in energy beside many of their compounds, so one that has been made can seem unstable, most of all where that element is among its competing phases."], "structure": {"cell": {"a": 3.55, "c": 10.176}, "sites": [["Ca", "2a", 0, 0, 0], ["Co", "2c", 0, 0.5, 0.25], ["Ru", "2d", 0, 0.5, 0.75], ["C", "4e", 0, 0, 0.3389]], "relaxed_in": "r²SCAN", "starting_structure": "a guess, made by putting other elements into a structure that a learned potential had relaxed, and scaling its cell"}, "values": {"unscreened_plasma_energy_of_free_electrons_eV": 3.88, "least_unscreened_plasma_energy_over_polarisations_eV": 3.3, "polarisation_of_plasmon_and_onset": "across c", "lowest_plasmon_eV": 12.57, "interband_onset_eV": null, "reflectance_percent": {"450 nm": 37, "550 nm": 39, "633 nm": 42, "650 nm": 42}, "permittivity_at_633_nm": {"ε1": 3.6, "ε2": 13}, "dip_in_reflectance": {"wavelength_nm": 460, "reflectance_percent": 36}, "interband_ε2": {"0.5 eV": 8.5, "0.75 eV": 19, "1 eV": 13, "1.25 eV": 14, "1.5 eV": 15, "2 eV": 12, "3 eV": 13, "5 eV": 10}, "colour_CIELAB": {"L*": 69, "a*": 2, "b*": 2, "C*": 3}, "sunlight_absorbed_by_an_opaque_piece_percent": 56, "daylight_through_a_10_nm_film_percent": 36, "width_of_hyperbolic_range_eV": 0.0, "absorption_of_a_small_sphere_in_water_um2_per_um3": {"400 to 700 nm": 15, "700 to 1350 nm": 8.1}, "mean_interband_ε2_from_800_to_2500_nm": 14}, "ground_state": {"method": "r²SCAN", "program": "dft", "energy_above_hull_meV_per_atom": 173, "magnetic_order": "none"}, "notes_on_the_results": {"notes": ["The free electrons' plasma energy is 3.88 eV (4.1 across c and 3.3 along c). The plasmon is given for light polarised across c, where the crystal conducts best. That polarisation's ε₁ first rises through zero at 0.93 eV, but with an ε₂ of 19 that is too damped to count as a plasmon. The lowest zero that is sharp, or has little loss, is the plasmon at 12.57 eV.", "Up to 8 eV, the mean ε₂ of the transitions between bands has local peaks of 18 at 0.8 eV, 16 at 1.6 eV and 10 at 5.1 eV. For light polarised across c, the ε₂ of the transitions between bands is already over 1 at 0.3 eV, the lowest energy that is looked at, so no onset is given. A clear window, in which it stays under 1 just above the plasmon, is looked for only where the plasmon lies under 5 eV.", "At 633 nm, by axis, ε is 3.2 + 16i across c and 4.3 + 7.7i along c. Depending on the polarisation, it reflects 47% across c and 32% along c, a contrast of 15 points.", "Between 0.5 and 5 eV, a small sphere of it in water absorbs with its most prominent peak at 3.76 eV, where its cross-section for each volume is 31 μm² per μm³ and ε is 0.25 + 9.1i for the polarisation that absorbs most. The sphere's plasmon needs ε₁ near −3.5 and a small ε₂.", "From 5.06 eV to 8 eV, the highest that is looked at, ε₁ is negative for one polarisation and positive for another, and that is the widest of several such stretches. But to count as hyperbolic it has to be larger in size than ε₂ in both, and no such range is 0.05 eV wide. Within that stretch it comes nearest at 6.96 eV, where ε is −2.4 + 4.4i across c and 3.5 + 6.7i along c."]}, "run_times": {"this_property": ["r²SCAN single point with independent-particle optics (5 atoms, 864 k-points, 63 bands, k·p interpolation between the k-points): 43 s on 4 vCPUs (AMD EPYC)."]}}